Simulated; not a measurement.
{"formula": "NbRh3", "space_group": "Pm-3m", "property": "vacancy", "of": {"defect": "Nb vacancy", "charge": 0}, "method": {"name": "r²SCAN supercell, relaxed in a fixed cell", "program": "dft", "known_error": "In 25 pure metals the vacancy's energy was 0.3 eV from the measured one on average and up to 1.1 eV off; no alloy or metallic compound was checked, and of magnetic compounds only two oxides, whose O vacancies were 0.3 and 0.9 eV too high."}, "notes": ["It is in a supercell of 48 atoms that repeats every 9.5 Å.", "In the compound the chemical potential of Nb is at most its element's, and wherever it is lower, the vacancy costs less by as much.", "The remaining notes are on the crystal's structure and ground state.", "A real form can lie above another if it is made at high pressure or temperature. DFT can also misrank two forms, as r²SCAN puts rutile above anatase, and hcp Co above bcc."], "caution": "The crystal's structure or ground state is in some doubt; see the notes after the results.", "values": {"formation_energy_with_its_atom_put_in_its_element_eV": 4.26, "the_same_with_no_atom_moved_eV": 4.3, "element_as": "bcc Nb (space group Im-3m)", "change_of_net_moment_muB": 0.0}, "structure": {"cell": {"a": 3.866}, "sites": [["Nb", "1a", 0, 0, 0], ["Rh", "3c", 0, 0.5, 0.5]], "relaxed_in": "r²SCAN", "starting_structure": "a measured one from the Crystallography Open Database"}, "ground_state": {"method": "r²SCAN", "program": "dft", "energy_above_hull_meV_per_atom": 7, "magnetic_order": "none"}, "notes_on_the_results": {"notes": ["Relaxing moves the nearest atoms: 12 Rh by 0.01 Å inwards on average.", "A learned potential (PET-OMat) gave DFT its first guess, and found no other low minimum by pushing the atoms around this vacancy.", "The remaining notes are on the crystal's structure and ground state.", "The crystal lies 7 meV per atom above another structure of this formula, one from the Materials Project in space group P6_3/mmc."]}, "run_times": {"this_property": ["The learned potential PET-OMat, relaxations of a supercell with a vacancy (47 atoms, 1 defect position): 30 s on 16 vCPUs (AMD EPYC).", "r²SCAN relaxation in a fixed cell, 2 runs (3×3×3 k-mesh, 4 steps): 28 s (47 atoms) and 39 s (48 atoms) on 16 vCPUs (AMD EPYC).", "r²SCAN single point, 4 runs (47 atoms): from 18 s (3×3×3 k-mesh) to 1.7 min (6×6×6 k-mesh) on 16 vCPUs (AMD EPYC), summing to 3.3 min.", "r²SCAN single point, 2 runs (4 atoms): 6 s (324 k-points) and 20 s (2,592 k-points) on 4 vCPUs (AMD EPYC).", "Together these used 81 vCPU-minutes.", "Its runs, timed or not, include those on the perfect crystal, but not any shared ones behind its element's energy."]}}